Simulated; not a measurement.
{"formula": "HfZrO4", "space_group": "P-1", "property": "thermal expansion", "method": {"name": "the quasi-harmonic approximation to first order (Grüneisen's relation), by finite displacements in r²SCAN", "program": "The DFT code for the forces and stresses, with our own scripts for the phonons and their sums", "known_error": "In our test of r²SCAN on 31 insulators without moments, mostly simple and all bonded in three dimensions, the mean coefficient near 300 K was typically 9% from the measured one, and nine in ten were within 20%, while the seven whose axes were compared, all uniaxial, were typically 1 × 10⁻⁶/K off along an axis and 4 at worst, which a crystal that expands more may exceed."}, "notes": ["The phonons are frozen waves at 4 special wavevectors, in supercells of up to 48 atoms, with the crystal pulled and pushed by up to 0.8%.", "The modes and the stiffness are kept as at 0 K, so above 300 K a real crystal's coefficient usually rises further than these do.", "The full quasi-harmonic approximation, which lets the crystal soften as it swells and here, as a simplification, takes each frequency as a straight line in the strain, tends to overshoot in insulators.", "The listed modes are at the volume of 0 K, and their Grüneisen parameters are for pressure from all sides. A single mode's is less sure than a group's, above all at a low frequency.", "Left out are defects, melting and other changes of phase, and any anharmonicity beyond the modes' shift with strain.", "A mean coefficient is over the directions, and at one temperature unless a range is named. The bulk moduli are Reuss's bound. Those at 0 and 300 K are the static lattice's at those temperatures' volumes, so they have only the softening that comes from swelling. The modes are grouped by frequency, and their Grüneisen parameters are weighted by heat capacity. Those, the thermal pressures and any compliances are at the volume of 0 K with zero-point motion, and the mean coefficient is the thermal pressure over three times the modulus there.", "Wavevectors q are in the reciprocal axes of the conventional cell.", "The values leave out spin–orbit coupling.", "The remaining notes are on the crystal's structure and ground state.", "The gap in r²SCAN is typically 20 to 30% too narrow, by our tests."], "structure": {"cell": {"a": 5.134, "b": 5.204, "c": 5.313, "alpha": 89.89, "beta": 80.57, "gamma": 89.85}, "sites": [["Hf", "2i", 0.223, 0.4588, 0.2084], ["Zr", "2i", 0.2246, 0.0427, 0.7095], ["O", "2i", 0.0505, 0.7553, 0.9783], ["O", "2i", 0.052, 0.7404, 0.4781], ["O", "2i", 0.429, 0.1673, 0.3436], ["O", "2i", 0.4319, 0.3343, 0.8448]], "relaxed_in": "r²SCAN", "starting_structure": "an ordered model of a disordered alloy, made by putting other elements into a structure from the Materials Project or the Crystallography Open Database and relaxing it with the learned potential PET-OMat"}, "values": {"mean_linear_expansion_at_300_K_1e-6_per_K": 5.9, "expansion_by_axis_at_300_K_1e-6_per_K": {"a": 5.6, "b": 1.7, "c": 9.7}, "principal_expansions_at_300_K_1e-6_per_K": [1.7, 4.9, 11.3], "mean_linear_expansion_by_temperature_1e-6_per_K": {"100 K": 2.2, "200 K": 4.6, "300 K": 5.9, "400 K": 6.6, "500 K": 7.0, "700 K": 7.4, "1000 K": 7.6, "1300 K": 7.7}, "mean_linear_expansion_from_300_to_1000_K_1e-6_per_K": 7.1, "fully_quasi_harmonic_expansion_at_300_K_1e-6_per_K": 6.0, "mean_gruneisen_parameter_at_300_K": 1.28, "mean_frequency_by_third_of_the_modes_cm-1": {"lowest": 165, "middle": 351, "highest": 590}, "gruneisen_parameter_by_third_of_the_modes": {"lowest": 1.1, "middle": 1.6, "highest": 1.1}, "part_of_mean_expansion_by_third_of_the_modes_1e-6_per_K": {"lowest": 2.2, "middle": 2.5, "highest": 1.2}, "thermal_pressure_at_300_K_MPa_per_K": 3.4, "zero_point_swelling_percent_of_volume": 0.61, "volume_at_300_K_Å3_per_atom": 11.77, "density_at_300_K_g_per_cm3": 7.84, "static_bulk_modulus_GPa": 188, "bulk_modulus_at_0_K_GPa": 191, "bulk_modulus_at_300_K_GPa": 193, "heat_capacity_at_constant_pressure_at_300_K_J_per_K_mol_atoms": 19.0, "specific_heat_at_300_K_J_per_g_K": 0.342, "calculated_wavevectors": [{"at": "q = (0, 0, 1/4)", "percent_of_zone": 25.0, "modes_as_cm-1_and_gruneisen_parameter": [[51, 2.4], [53, 1.3], [94, -2.1], [127, 2.0], [130, 2.0], [145, 1.9], [155, 1.3], [171, 1.67], [207, 0.89], [219, 1.64], [243, 0.48], [244, 1.76], [268, 1.46], [284, 1.85], [296, 1.13], [307, 1.97], [319, 1.8], [340, 2.12], [352, 1.99], [370, 1.32], [378, 1.79], [382, 1.62], [407, 1.02], [468, 1.08], [478, 0.58], [487, 1.14], [494, 0.91], [520, 1.3], [559, 1.14], [575, 1.43], [615, 1.29], [636, 1.23], [641, 1.13], [654, 0.74], [723, 1.16], [748, 0.95]]}, {"at": "q = (0, 1/2, 1/4)", "percent_of_zone": 25.0, "modes_as_cm-1_and_gruneisen_parameter": [[100, 1.9], [109, 1.2], [119, 1.6], [137, 2.0], [148, 1.1], [171, 1.31], [178, 1.38], [191, 1.62], [210, 1.22], [221, 1.26], [237, 0.7], [245, 1.56], [252, 0.56], [281, 0.9], [285, 1.13], [291, 1.38], [338, 1.15], [348, 0.8], [356, 2.09], [366, 2.53], [388, 1.84], [396, 1.95], [454, 0.97], [458, 1.22], [466, 1.21], [477, 0.8], [508, 1.16], [510, 1.16], [536, 0.98], [541, 1.05], [569, 1.55], [575, 1.56], [698, 1.19], [704, 1.18], [740, 0.97], [749, 0.97]]}, {"at": "q = (1/2, 0, 1/4)", "percent_of_zone": 25.0, "modes_as_cm-1_and_gruneisen_parameter": [[99, -0.7], [114, 1.8], [120, 0.8], [126, 1.3], [144, 0.8], [152, 0.7], [156, 1.2], [187, 0.9], [209, 1.52], [214, 0.29], [238, 1.46], [248, 0.13], [261, 2.24], [271, 1.41], [291, 2.18], [302, 1.89], [318, 2.12], [327, 2.36], [357, 1.58], [374, 2.08], [390, 2.14], [402, 1.07], [409, 0.88], [437, 1.25], [476, 0.73], [489, 0.38], [513, 0.9], [520, 1.43], [548, 1.41], [553, 0.91], [571, 1.55], [618, 1.13], [622, 0.92], [655, 0.98], [768, 1.06], [784, 1.2]]}, {"at": "q = (1/2, 1/2, 1/4)", "percent_of_zone": 25.0, "modes_as_cm-1_and_gruneisen_parameter": [[97, 1.3], [100, 1.0], [116, 0.6], [126, 1.5], [134, 1.8], [142, 1.7], [169, 0.7], [187, 1.62], [214, 0.37], [229, 0.18], [252, 0.39], [263, 0.67], [266, 1.96], [281, 1.13], [294, 1.25], [301, 1.98], [349, 2.24], [356, 1.92], [374, 1.11], [379, 1.34], [408, 1.17], [412, 0.99], [444, 1.0], [452, 1.08], [480, 1.2], [484, 1.5], [504, 1.03], [513, 1.08], [533, 1.23], [534, 1.28], [542, 1.27], [549, 1.4], [702, 1.25], [706, 1.25], [722, 1.04], [726, 0.99]]}]}, "ground_state": {"method": "r²SCAN", "program": "dft", "energy_above_hull_meV_per_atom": 0, "magnetic_order": "none"}, "notes_on_the_results": {"notes": ["As a check, a set that samples the zone more coarsely (4 special wavevectors, in supercells of up to 24 atoms) gives a mean coefficient of 5.7 × 10⁻⁶/K and a mean Grüneisen parameter of 1.23. In one direction the two sets' coefficients differ by up to 1.0 × 10⁻⁶/K. Both sets were chosen from the lattice alone, since none of the learned potentials could guide the choice.", "In the coarser set of wavevectors, the Grüneisen parameters of the groups of modes differ by up to 0.09, and their mean frequencies by up to 3%.", "Modes with a negative Grüneisen parameter cancel 2% of what the rest adds to the mean coefficient. In the coarser set that share is 2%.", "In so low a symmetry the expansion's principal directions needn't be the cell's axes. That of the lowest coefficient lies at 82° to a, 8° to b and 88° to c, and that of the highest at 69° to a, 88° to b and 31° to c. At the rate that holds at 300 K, α changes by +0.01°, β changes by +0.29° and γ changes by −0.06° for each 1000 K.", "In DFT the crystal has no imaginary mode at the wavevectors that were calculated for these numbers, at the volume that it has at rest. But in the learned potentials PET-OMAD, PET-MAD and PET-OMat, which relax the structure in place of DFT, the crystal has imaginary modes of 42i, 41i and 44i cm⁻¹ at rest or under a slight strain. None of the distortions that DFT tried, frozen in with nothing relaxed, lowers its energy noticeably. If it has a very soft mode after all, so few wavevectors miss what that adds.", "A separate calculation of its harmonic spectrum, by frozen waves, found no imaginary mode at its own wavevectors."]}, "run_times": {"this_property": ["The learned potential PET-OMAD, relaxation, and quasi-harmonic phonons in supercells (12-atom unit cell): 4.7 min on 4 vCPUs (AMD EPYC).", "The learned potential PET-MAD, relaxation, and quasi-harmonic phonons in supercells (12-atom unit cell): 6.3 min on 4 vCPUs (AMD EPYC).", "The learned potential PET-OMat, relaxation, and quasi-harmonic phonons in supercells (12-atom unit cell): 4.6 min on 4 vCPUs (AMD EPYC).", "The learned potential PET-MAD, search for soft phonons and shears in small supercells, with nothing relaxed (12-atom unit cell, 8 irreducible q-points): 47 s on 4 vCPUs (AMD EPYC).", "The learned potential PET-OMat, search for soft phonons and shears in small supercells, with nothing relaxed (12-atom unit cell, 8 irreducible q-points): 37 s on 4 vCPUs (AMD EPYC).", "r²SCAN single point, 869 runs: from 9 s (12 atoms, 280 k-points) to 40 s (48 atoms, 25 k-points) on 16 vCPUs (AMD EPYC), summing to 6.0 h.", "r²SCAN single point, 958 runs: from 12 s (12 atoms, 150 k-points) to 46 s (24 atoms, 36 k-points, 525 eV cutoff) on 4 vCPUs (AMD EPYC), summing to 8.7 h.", "Together these used 133 vCPU-hours."]}}